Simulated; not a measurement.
{"film": "amorphous In–Ga–Zn oxide (In:Ga:Zn = 5:1:3)", "defect": "an oxygen vacancy", "method": "Plane-wave PAW DFT in VASP 6.6.1, with the potentials In_d, Ga_d_GW, Zn, O and H, at 450 eV, in a periodic amorphous cell of about 72 metal atoms, made self-consistent at the one k-point (¼, ¼, ¼). Each run begins with a rough one in PBEsol, which in a charged cell gives a BRMIX warning, as it starts from neutral atoms. Every run is a single point at a structure that r²SCAN relaxed in our DFT code, in a cell that a learned potential had quenched. A defect's structure is a minimum from a search about one site. It needn't be the lowest there, nor its charge the stable one. The cell has one defect for about 100 O, and a uniform background cancels any charge. Its O are matched to the perfect film's by the least movement, which also names any vacant site, and a distance from the defect is from the nearest of that site and its H. r²SCAN and LAK are meta-GGAs, and HSE06 is a screened hybrid. A quadrupole coupling, as NMR sees it, is C_Q = eQV_zz/h, where V_zz is the largest principal value in size of the electric field gradient at the nucleus, with the atoms at rest and no spin. η is that tensor's asymmetry, from 0 to 1, and near 1 the sign of C_Q means little. Q is 2.85783 for ²H, −25.58 for ¹⁷O, 772 for ¹¹⁵In, 107 for ⁷¹Ga and 122 for ⁶⁷Zn, in mb (Pyykkö, Mol. Phys. 116, 1328, 2018), the last good to 8%. The cores are frozen, so their polarisation is left out. The atoms described are any H, any hydroxyl's O, the nearest metal to any H on metal and, where electrons are trapped, the nearby metal or pair of metals whose spheres gain most s electrons in r²SCAN. Beside an H, those must also match the metals that hold the electrons in our DFT code. If that leaves no O or no metal, the most changed one is added, which is that within 4 Å whose 1s level the defect moves most, up or down. In, Ga and Zn count as bonded to O within 2.65, 2.35 and 2.5 Å, and to H within 2.45, 2.2 and 2.25, and H to O within 1.3.", "film's_making": "The film is modelled by 6 cubic, periodic and stoichiometric cells of 168 atoms, with no surface and no hydrogen of their own. A learned potential cooled each from a melt, at 10 K/ps from 1,900 to 700 K, at no pressure. 2 more of this film's cells were dropped for beginning to crystallise. r²SCAN relaxed the cells to zero pressure, though a cube keeps a shear stress of about 1 GPa, and aged them: it put a vacancy (neutral, and +2) or a proton at each O, or a hydride beside each metal atom, relaxed, undid that and relaxed again, and kept any form that was over 0.04 eV lower with no O–O or metal–metal bond. A wider search can still find lower ones. A sputtered or ALD film isn't made so, and its structure may differ.", "known_errors": "Against PySCF's r²SCAN with all electrons in 11 small molecules, the gradients at In, Ga and Zn were on average 10 to 12% too small with the usual potentials, and 2 to 4% with semicore ones, which free the next s and p shells. With either they were about 4% too small at O, and 3% too large at H. In four cells of amorphous InGaZnO₄, semicore potentials raised In's by 10%, Ga's by 9% and Zn's by 4%. No value here is corrected for that. In five defects' cells with the usual potentials, a cutoff of 600 eV or four k-points moved an element's in r²SCAN by under 1% on average. No larger cell was tried, and no second code has repeated a film.", "lab_check": "Against seven measured couplings of Zn, Ga and O in crystalline oxides and hydroxides, r²SCAN's median miss was 20%, which misses our bar of 15%, LAK's 20% and HSE06's 18%. r²SCAN's were 20 to 26% too small at three Ga, 43% at the one Zn, and up to 17% too large at three O. With semicore potentials, which we tried afterwards, its median miss was 18%. We found none at In or H, or in a film.", "series": "Quadrupole couplings: oxygen vacancies in amorphous In–Ga–Zn oxide (In:Ga:Zn = 5:1:3)", "cell": {"name": "cell 1, site 108", "atoms_with_no_defect": "In40 Ga8 Zn24 O96", "side_Å": 12.89, "film's_density_g/cm³": 6.31}, "charge": "+2", "metals_about_the_vacant_site_in_the_perfect_film": "In2GaZn", "atoms_within_4_Å_of_the_defect_or_described_below,_by_their_numbers_in_this_cell,_xyz_in_Å": "the vacant site: 0.00 0.00 0.00; O 137: 1.93 -1.21 0.36; In 26: 0.35 -1.47 1.76; In 29: 1.90 0.09 -1.35; Zn 62: -0.32 2.48 0.21; O 89: 1.51 2.07 -0.49; O 154: -0.23 -2.84 0.17; Ga 41: -1.74 -2.25 -0.76; O 143: -1.07 2.36 -1.57; O 153: -2.86 -1.08 0.18; O 80: -1.43 -0.86 2.75; O 90: -1.49 -1.53 -2.40; O 147: 0.79 0.99 -3.00; O 159: 1.63 -1.87 -2.18; In 31: -1.38 0.62 -2.95; O 141: 1.67 -0.32 2.94; Zn 58: 3.09 -0.20 1.66; Zn 55: 1.61 -3.08 -0.68; O 104: -2.39 2.69 0.94; Ga 40: -3.10 -0.83 1.97; O 133: -3.31 0.67 -1.92; Zn 64: -2.93 2.45 -0.95; In 5: 0.79 3.07 -2.43", "about_this_form": ["This form is a minimum in r²SCAN, but not in HSE06. Relaxing it in HSE06 in our DFT code led to another structure, with a move of 0.5 Å and a formation energy about 0.1 eV lower. All values here, HSE06's included, are at r²SCAN's structure.", "The film doesn't go back once this defect is undone, so its changes include a lasting rearrangement."], "nuclei": [{"nucleus": "¹⁷O of atom 137", "is": "the most changed O within 4 Å", "neighbours_(and_how_many_O_each_metal_has)": "Zn at 2.01 Å (4 O), In at 2.13 Å (5 O), In at 2.15 Å (5 O), Zn at 2.16 Å (4 O)", "from_the_defect_Å": 2.31, "in_the_perfect_film": "Zn at 1.98 Å (4 O), Zn at 1.98 Å (4 O), Zn at 2.00 Å (4 O), In at 2.16 Å (6 O)", "moved_from_there_Å": 1.07, "in_the_perfect_film_in_r²SCAN": {"C_Q_MHz": 1.79, "η": 0.97}, "C_Q_MHz": {"r²SCAN": -1.88, "LAK": 1.89, "HSE06": -2.06}, "η": {"r²SCAN": 0.93, "LAK": 0.84, "HSE06": 0.82}}, {"nucleus": "¹¹⁵In of atom 26", "is": "the most changed metal within 4 Å", "neighbours": "O at 2.10, 2.12, 2.13, 2.13 and 2.17 Å; nearest metal Zn at 2.94 Å", "from_the_defect_Å": 2.32, "in_the_perfect_film": "O at 2.11, 2.16, 2.16, 2.19, 2.24 and 2.26 Å; nearest metal Ga at 2.91 Å", "moved_from_there_Å": 0.05, "in_the_perfect_film_in_r²SCAN": {"C_Q_MHz": 65, "η": 0.17}, "C_Q_MHz": {"r²SCAN": 259, "LAK": 255, "HSE06": 275}, "η": {"r²SCAN": 0.33, "LAK": 0.33, "HSE06": 0.32}}], "other_atoms_within_4_Å": {"columns": "the atom (and its neighbours), its distance from the defect in Å, C_Q in MHz in the perfect film in r²SCAN, the same here in r²SCAN, LAK and HSE06, and η here in r²SCAN", "rows": ["In 29 (5 O, was 6 O) 2.33 157 216 214 229 0.68", "Zn 62 (4 O, was 5 O) 2.51 13.7 44.2 45.1 44.5 0.52", "O 89 (In3Zn) 2.61 -3.69 -3.16 -3.06 -3.24 0.76", "O 154 (InGaZn2) 2.86 -3.13 3.06 2.89 3.21 0.71", "Ga 41 (4 O) 2.94 -19.1 21.9 21.9 -22.9 1.00", "O 143 (In2Zn2) 3.03 1.15 1.83 1.58 2.06 0.17", "O 153 (InGa2) 3.06 5.37 5.15 4.82 5.30 0.56", "O 80 (In2GaZn) 3.22 1.77 2.70 2.41 2.82 0.68", "O 90 (InGaZn) 3.22 5.07 5.58 5.33 5.72 0.73", "O 147 (In4) 3.26 -2.09 -2.70 -2.69 -2.74 0.60", "O 159 (InGaZn) 3.30 5.48 4.85 4.44 5.08 0.69", "In 31 (6 O) 3.31 -98 -156 -155 -164 0.68", "O 141 (In2Zn2) 3.40 3.55 3.38 3.06 3.60 0.59", "Zn 58 (4 O) 3.51 23.7 36.4 37.0 36.6 0.38", "Zn 55 (4 O) 3.54 15.6 26.4 26.8 26.9 0.43", "O 104 (InZn3) 3.72 -2.42 3.01 2.74 3.14 0.45", "Ga 40 (4 O) 3.77 13.3 17.8 17.9 -18.7 0.99", "O 133 (In3Zn, was In3) 3.89 -3.51 -2.59 -2.45 -2.75 0.76", "Zn 64 (4 O) 3.93 -26.8 25.0 25.4 25.5 0.66", "In 5 (6 O) 3.99 -79 -91 -90 -97 0.20"]}, "run_times": ["r²SCAN ground state, with core levels and field gradients, in VASP, 2 runs (167 to 168 atoms): 559 to 720 s each on 16 vCPUs (Intel Xeon).", "LAK ground state, with core levels and field gradients, in VASP (167 atoms): 569 s on 16 vCPUs (AMD EPYC).", "HSE06 ground state, with core levels and field gradients, in VASP (167 atoms): 3,224 s on 16 vCPUs (AMD EPYC)."]}